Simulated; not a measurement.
{"material": "amorphous SiO₂/largely crystalline HfO₂ with an oxide layer of 50% Gd and 50% Yb", "family": "dipole layers between amorphous silica and largely crystalline hafnia", "design": {"dopant": "Gd", "codopant": "Yb", "share": 50}, "added_cations_1e14_per_cm2": {"Gd": 3.63, "Yb": 3.63}, "method": "Learned potentials made this structure. NEP89 quenched the two films, and PET-MAD relaxed them, and then, with every mass set to 25 u, melted the middle of the stack at 5000 K, held it at 3200 K for 4.5 ps, cooled it to 1400 K in 9 ps and then to 100 K, and relaxed it. r²SCAN in VASP at 420 eV (PAW, Γ point, dipole correction) then relaxed it for up to 12 steps, towards 0.12 eV/Å. Atoms tagged 0 stayed where the potentials put them, and those tagged 2 moved as one body. A threshold shift is the vacuum step of a blank, which is the same stack with a layer of HfO₂, less this stack's. The learned potential is poor for open 4f shells, so it melted Y in place of Gd, and only the DFT relaxation tells the two apart. There Gd is trivalent, with its 4f electrons held in the core, so their levels are left out of the gap. The learned potential is poor for open 4f shells, so it melted Lu in place of Yb, and only the DFT relaxation tells the two apart. There Yb is trivalent, with its 4f electrons held in the core, so their levels are left out of the gap. Our DFT code has no PAW file of Eu, Gd or Yb with 4f in the core, so VASP calculated these cells. The undoped ones are our DFT code's.", "check_against_measurements": "This method missed its check: for six elements, differences between mean shifts were 0.32 V off, where 0.25 was allowed and predicting no change gives 0.44. That supports a large change's direction, and not its size. The other quantities are unchecked. Measured with Gd alone, in other stacks: about −0.35 V from a cap of unknown dose, though +0.11 V without the gate's silicon overlayer (Caraveo-Frescas et al., Applied Physics Letters, 2012). No measured shift was compared for Yb.", "limits": "There is no silicon channel, gate metal or fixed charge, and the layer was put at the interface by hand. The potentials have no explicit long-range electrostatics. PET-MAD's energies favour large dipoles more than r²SCAN's do, so it probably exaggerates differences between layers. The slab's free faces can set its gap. The melt's height is fixed by an assumed volume for each oxide, which the added thickness mostly repeats.", "note": "This is one small glass. Its step scatters from glass to glass by 0.6 to 1.2 V, depending on the layer, so only the mean of many is a prediction. A state's shares are of its weight inside VASP's PAW spheres, and another division would give other shares.", "zero_of_the_shifts": "The blank only adds HfO₂ to HfO₂, which should shift nothing, yet its vacuum step lies 0.26 ± 0.05 V from that of the stack with no layer, for an unknown cause. So the zero of these shifts is unsure by about that much, and those from the blank were mostly more negative than the measured ones.", "threshold_shift_of_all_cells_V": {"mean": -0.424, "standard_error": 0.083, "cells": 128, "mean_from_the_stack_with_no_layer": -0.159}, "r2SCAN": {"vacuum_step_hafnia_less_silica_eV": -1.129, "slab_gap_eV": 3.995, "highest_filled_state_shares": {"Si": 0.0, "O": 0.91, "Hf": 0.03, "Gd": 0.03, "Yb": 0.02}, "lowest_empty_state_shares": {"Si": 0.0, "O": 0.14, "Hf": 0.84, "Gd": 0.01, "Yb": 0.01}, "threshold_shift_V": -0.398, "largest_force_left_eV_per_angstrom": 0.118, "dopants": {"Gd": {"effective_coordination_number": 5.77, "oxygen_bond_angstrom": 2.303, "share_of_its_oxygens_on_Si": 0.4, "share_of_its_oxygens_on_Hf": 0.65}, "Yb": {"effective_coordination_number": 5.14, "oxygen_bond_angstrom": 2.2, "share_of_its_oxygens_on_Si": 0.44, "share_of_its_oxygens_on_Hf": 0.56}}, "Si_O_Si_bridges": 40, "oxygens_on_one_Si": 16, "O_O_bonds": 0}, "structure_from_the_learned_potentials": {"cell_angstrom": [10.5, 10.5, 29.0], "elements": "Si O O O O O O O O O Si O Si O O Si Si Si O O O O Si O O O O O Si O O Si O O O Si Si O O O O O O O O Si O Si O O Si Si Si O Si Si Si Si O O Si O O Si O O O Si O O Si O O O Hf Hf Hf O O Hf Hf O O O O Hf O O O Hf O O Hf O O O Hf O O Hf Hf Hf O Hf O O O O Hf O Hf O O O Hf Hf O O O O Hf O Hf O Hf O O O O Hf O O O O O O O Hf O O O O Hf Hf O Gd Yb Yb O O Gd O O O O O Gd Yb Gd O O Yb O O", "tags": "10111111100010110000100100100100111111000100100010111111100011001100011121121111111122221112121212122121122122222111212221212212122211211121122211111111111111111111", "positions_angstrom": [[5.565, 4.449, 12.11], [1.604, 3.578, 8.609], [9.007, 1.614, 9.673], [0.651, 2.451, 10.918], [7.303, 9.693, 15.6], [8.047, 9.686, 9.799], [5.379, 2.821, 11.999], [5.703, 4.949, 10.578], [5.064, 9.122, 10.668], [5.848, 6.997, 8.972], [1.526, 3.075, 7.076], [8.261, 9.441, 5.344], [9.577, 1.988, 11.137], [1.726, 1.472, 7.01], [8.757, 3.195, 11.839], [8.52, 4.349, 12.948], [8.939, 3.014, 5.991], [4.393, 4.19, 7.018], [9.164, 0.213, 7.468], [5.529, 4.785, 5.959], [4.41, 1.114, 10.229], [5.599, 0.946, 6.173], [9.341, 0.075, 5.85], [3.873, 9.11, 13.12], [7.541, 5.536, 7.529], [2.897, 3.779, 6.412], [0.279, 5.511, 15.613], [0.413, 10.182, 5.588], [8.28, 0.438, 8.788], [9.4, 5.626, 12.799], [4.138, 5.215, 8.25], [7.196, 8.347, 5.977], [1.258, 5.049, 10.692], [5.573, 7.352, 12.675], [10.452, 9.127, 10.044], [8.97, 8.501, 10.439], [1.383, 8.919, 9.35], [3.329, 1.407, 12.656], [1.435, 9.415, 7.828], [3.192, 10.084, 5.94], [8.231, 4.339, 5.287], [6.903, 4.608, 13.024], [5.116, 2.912, 7.714], [6.744, 0.899, 8.503], [8.469, 7.102, 9.684], [7.1, 5.345, 5.969], [7.702, 2.66, 7.014], [7.386, 6.855, 8.473], [2.586, 9.747, 10.084], [7.171, 6.848, 5.289], [1.617, 3.564, 10.216], [4.827, 5.884, 9.572], [4.045, 2.131, 11.4], [4.389, 4.923, 13.141], [4.167, 10.099, 9.758], [4.021, 9.711, 17.905], [5.29, 8.868, 12.275], [1.708, 10.411, 6.572], [7.702, 8.119, 7.506], [9.097, 1.572, 5.199], [9.708, 2.553, 15.096], [6.227, 10.062, 12.909], [4.488, 10.1, 8.169], [6.295, 1.896, 7.311], [1.589, 7.328, 9.495], [8.931, 8.369, 12.042], [5.653, 8.899, 5.994], [4.717, 10.113, 6.56], [10.487, 3.394, 6.502], [3.109, 3.271, 10.75], [2.047, 6.453, 10.778], [3.657, 6.392, 10.553], [4.682, 5.997, 23.801], [3.469, 6.423, 18.654], [8.634, 8.785, 16.98], [6.121, 9.5, 22.274], [1.846, 6.032, 16.611], [2.538, 0.14, 14.962], [8.65, 1.318, 14.931], [7.402, 0.978, 19.637], [2.06, 7.775, 19.549], [1.838, 7.001, 12.286], [6.088, 2.423, 20.191], [6.67, 7.629, 17.814], [2.241, 5.999, 23.75], [0.871, 2.499, 22.269], [9.933, 9.498, 23.801], [5.006, 0.75, 21.983], [6.581, 5.991, 20.151], [4.782, 2.479, 17.895], [9.089, 8.015, 18.81], [10.255, 7.749, 21.986], [1.466, 9.322, 15.994], [5.008, 7.748, 21.987], [1.281, 6.068, 20.211], [10.257, 4.25, 21.985], [7.209, 1.036, 16.313], [2.241, 2.499, 23.742], [3.794, 3.256, 16.47], [8.787, 4.247, 23.378], [6.124, 2.498, 22.279], [7.107, 4.117, 19.48], [9.933, 5.998, 23.8], [7.408, 7.805, 19.682], [3.821, 5.917, 15.776], [5.007, 4.247, 21.986], [2.282, 0.746, 21.787], [6.416, 5.313, 16.216], [0.872, 6.0, 22.275], [2.241, 9.502, 23.747], [3.535, 4.246, 23.375], [7.492, 2.501, 23.757], [7.535, 4.244, 21.794], [2.51, 10.462, 17.668], [5.088, 6.486, 17.353], [10.192, 3.393, 18.544], [7.534, 0.754, 21.794], [0.894, 2.281, 19.889], [7.534, 7.748, 21.793], [4.682, 9.498, 23.798], [3.535, 0.747, 23.372], [10.247, 9.838, 16.724], [6.121, 5.997, 22.276], [8.766, 3.824, 14.543], [3.536, 7.747, 23.376], [7.491, 9.502, 23.747], [6.611, 9.591, 20.159], [2.285, 4.25, 21.788], [1.07, 9.512, 20.135], [8.786, 7.748, 23.377], [9.935, 2.497, 23.798], [10.255, 0.748, 21.983], [3.454, 2.227, 19.35], [3.672, 9.308, 19.466], [4.682, 2.496, 23.801], [8.909, 7.389, 15.558], [1.907, 7.534, 15.049], [2.146, 0.684, 19.638], [7.492, 6.0, 23.749], [1.381, 7.72, 17.621], [1.343, 4.486, 18.023], [2.284, 7.748, 21.792], [0.872, 9.499, 22.273], [8.787, 0.748, 23.377], [9.76, 2.815, 16.714], [8.411, 9.925, 13.528], [3.626, 6.976, 13.62], [4.472, 0.416, 14.175], [5.151, 0.388, 17.701], [8.693, 2.56, 19.724], [0.014, 7.165, 13.757], [0.543, 2.33, 14.308], [4.22, 8.456, 16.918], [5.204, 4.433, 18.589], [0.188, 9.433, 14.136], [9.648, 0.761, 12.175], [2.877, 4.483, 19.62], [5.097, 4.102, 15.075], [1.239, 0.659, 13.196], [6.873, 2.477, 17.826], [5.736, 1.887, 15.234], [8.639, 5.401, 16.196], [8.713, 4.819, 18.367], [8.027, 0.096, 17.985]]}, "structure_after_r2SCAN": {"cell_angstrom": [10.5, 10.5, 29.0], "elements": "Si O O O O O O O O O Si O Si O O Si Si Si O O O O Si O O O O O Si O O Si O O O Si Si O O O O O O O O Si O Si O O Si Si Si O Si Si Si Si O O Si O O Si O O O Si O O Si O O O Hf Hf Hf O O Hf Hf O O O O Hf O O O Hf O O Hf O O O Hf O O Hf Hf Hf O Hf O O O O Hf O Hf O O O Hf Hf O O O O Hf O Hf O Hf O O O O Hf O O O O O O O Hf O O O O Hf Hf O Gd Yb Yb O O Gd O O O O O Gd Yb Gd O O Yb O O", "tags": "10111111100010110000100100100100111111000100100010111111100011001100011121121111111122221112121212122121122122222111212221212212122211211121122211111111111111111111", "positions_angstrom": [[5.638, 4.457, 12.014], [1.604, 3.578, 8.609], [9.026, 1.637, 9.615], [0.692, 2.433, 10.89], [7.253, 9.803, 15.472], [8.091, 9.678, 9.789], [5.496, 2.835, 11.868], [5.799, 4.95, 10.488], [5.109, 9.102, 10.6], [5.848, 6.997, 8.972], [1.526, 3.075, 7.076], [8.261, 9.441, 5.344], [9.602, 1.992, 11.075], [1.726, 1.472, 7.01], [8.772, 3.192, 11.763], [8.561, 4.372, 12.843], [8.939, 3.014, 5.991], [4.393, 4.19, 7.018], [9.164, 0.213, 7.468], [5.529, 4.785, 5.959], [4.418, 1.106, 10.195], [5.599, 0.946, 6.173], [9.341, 0.075, 5.85], [3.92, 9.119, 13.027], [7.541, 5.536, 7.529], [2.897, 3.779, 6.412], [0.28, 5.637, 15.445], [0.413, 10.182, 5.588], [8.28, 0.438, 8.788], [9.427, 5.642, 12.616], [4.138, 5.215, 8.25], [7.196, 8.347, 5.977], [1.276, 5.041, 10.664], [5.642, 7.364, 12.612], [10.497, 9.041, 10.036], [8.997, 8.471, 10.409], [1.422, 8.886, 9.33], [3.471, 1.45, 12.649], [1.435, 9.415, 7.828], [3.192, 10.084, 5.94], [8.231, 4.339, 5.287], [6.946, 4.631, 12.96], [5.116, 2.912, 7.714], [6.744, 0.899, 8.503], [8.484, 7.079, 9.666], [7.1, 5.345, 5.969], [7.702, 2.66, 7.014], [7.386, 6.855, 8.473], [2.601, 9.727, 10.089], [7.171, 6.848, 5.289], [1.655, 3.556, 10.207], [4.853, 5.872, 9.549], [4.129, 2.15, 11.359], [4.427, 4.928, 13.0], [4.18, 10.09, 9.747], [4.049, 9.811, 17.685], [5.347, 8.875, 12.205], [1.708, 10.411, 6.572], [7.702, 8.119, 7.506], [9.097, 1.572, 5.199], [9.782, 2.604, 14.959], [6.26, 10.087, 12.812], [4.488, 10.1, 8.169], [6.295, 1.896, 7.311], [1.683, 7.296, 9.394], [8.963, 8.342, 12.007], [5.653, 8.899, 5.994], [4.717, 10.113, 6.56], [10.487, 3.394, 6.502], [3.151, 3.273, 10.728], [2.082, 6.434, 10.706], [3.698, 6.346, 10.56], [4.738, 6.116, 23.555], [3.512, 6.537, 18.439], [8.632, 8.894, 16.817], [6.176, 9.619, 22.029], [1.875, 6.134, 16.414], [2.582, 0.181, 14.837], [8.698, 1.391, 14.809], [7.492, 1.11, 19.435], [2.112, 7.884, 19.331], [1.863, 7.047, 12.178], [6.148, 2.537, 19.957], [6.667, 7.735, 17.607], [2.296, 6.118, 23.504], [0.926, 2.618, 22.024], [9.988, 9.618, 23.555], [5.062, 0.869, 21.738], [6.623, 6.101, 19.932], [4.856, 2.573, 17.731], [9.078, 8.101, 18.617], [10.31, 7.868, 21.741], [1.476, 9.375, 15.818], [5.063, 7.867, 21.742], [1.312, 6.192, 19.983], [10.312, 4.369, 21.739], [7.236, 1.144, 16.151], [2.296, 2.619, 23.497], [3.815, 3.379, 16.374], [8.842, 4.367, 23.132], [6.179, 2.618, 22.034], [7.166, 4.236, 19.266], [9.988, 6.118, 23.555], [7.392, 7.924, 19.464], [3.856, 5.983, 15.59], [5.062, 4.367, 21.741], [2.337, 0.866, 21.542], [6.441, 5.395, 16.021], [0.927, 6.119, 22.029], [2.296, 9.622, 23.502], [3.59, 4.366, 23.13], [7.547, 2.621, 23.511], [7.59, 4.364, 21.548], [2.526, 10.545, 17.479], [5.119, 6.563, 17.14], [10.247, 3.533, 18.353], [7.589, 0.874, 21.548], [0.972, 2.434, 19.673], [7.589, 7.868, 21.547], [4.737, 9.617, 23.553], [3.59, 0.866, 23.127], [10.257, 9.899, 16.55], [6.176, 6.117, 22.031], [8.833, 3.888, 14.438], [3.591, 7.866, 23.131], [7.546, 9.622, 23.502], [6.646, 9.727, 19.937], [2.34, 4.37, 21.543], [1.129, 9.624, 19.912], [8.841, 7.868, 23.131], [9.99, 2.617, 23.552], [10.31, 0.868, 21.737], [3.529, 2.277, 19.15], [3.727, 9.412, 19.252], [4.737, 2.616, 23.556], [8.881, 7.522, 15.366], [1.966, 7.596, 14.889], [2.179, 0.797, 19.412], [7.547, 6.119, 23.504], [1.405, 7.802, 17.43], [1.364, 4.624, 17.811], [2.339, 7.868, 21.547], [0.927, 9.618, 22.027], [8.842, 0.868, 23.132], [9.896, 2.861, 16.568], [8.445, 9.946, 13.458], [3.656, 6.994, 13.487], [4.551, 0.386, 14.157], [5.17, 0.495, 17.434], [8.76, 2.69, 19.523], [0.031, 7.21, 13.604], [0.585, 2.392, 14.112], [4.237, 8.553, 16.691], [5.273, 4.546, 18.385], [0.273, 9.482, 14.014], [9.67, 0.744, 12.073], [2.931, 4.56, 19.386], [5.114, 4.144, 14.924], [1.328, 0.688, 13.022], [6.942, 2.57, 17.641], [5.764, 2.0, 15.088], [8.637, 5.529, 16.003], [8.747, 4.922, 18.136], [8.064, 0.196, 17.796]]}, "run_times": ["melt and quench of 2 cells with the learned potential PET-MAD, 64 runs (164 atoms): 2,868 to 4,470 s each on 4 vCPUs (AMD EPYC, Intel Xeon).", "r²SCAN relaxation in VASP, 128 runs (164 atoms): 917 to 5,126 s each on 16 vCPUs (AMD EPYC, Intel Xeon).", "HSE06 single point in VASP, 4 runs (164 atoms): 1,371 to 2,022 s each on 16 vCPUs (AMD EPYC, Intel Xeon)."]}